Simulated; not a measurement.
{"formula": "TaW5Mo4", "space_group": "P4/mmm", "property": "relaxed structure and formation energy", "method": {"name": "r²SCAN", "program": "dft", "known_error": "On alloys and other crystals with few anions or none in our tests, it missed measured formation enthalpies by 0.05 eV per atom and volumes by 1.5% on average. Its competing phases and elements may have used any of our builds. Put on one zero, their energies agreed within 0.13 meV per atom in nine of ten, but about one magnetic run in fifty ended in another state."}, "notes": ["A learned potential took the relaxation's first steps, and DFT finished it. No distortion of lower symmetry was looked for, except any that an order of spins or orbitals brings, so the crystal may be unstable against one.", "The values with spin–orbit coupling rest on a further run, with no atom moved. All the others leave it out.", "The hull is built from a list of measured and predicted phases of these elements, in the same method. Most of those were relaxed by a learned potential and then loosely by DFT, which in a few left the potential's cell as it was.", "In our tests the cohesive energies of 22 transition metals missed by 0.4 eV per atom on average, and a compound carries its elements' errors in proportion.", "The states at the Fermi level are averaged over about 0.1 eV.", "A label such as W1 counts that element's sites, in the structure's order.", "The formation energy is relative to bcc Ta, bcc W and bcc Mo.", "Our list of phases has no other structure of this formula, so none was compared."], "values": {"formation_energy_eV_per_atom": -0.043, "energy_above_hull_meV_per_atom": 22, "cohesive_energy_eV_per_atom": 7.07, "band_gap_eV": 0.0, "states_at_fermi_level_per_eV_per_atom": 0.44, "unenhanced_sommerfeld_coefficient_mJ_per_K2_per_mol_of_atoms": 1.03, "density_g_per_cm3": 15.43, "volume_Å3_per_atom": 15.97, "magnetic_order": "none", "formation_energy_with_spin_orbit_eV_per_atom": -0.037, "band_gap_with_spin_orbit_eV": 0.0, "states_at_fermi_level_with_spin_orbit_per_eV_per_atom": 0.44, "dimensions_of_bonding": 3, "is_polar": false, "nearest_neighbours_Å": {"W–Mo": 2.73, "Ta–W": 2.79}, "neighbours": {"Ta": "8 W at 2.79 Å, 4 Ta at 3.17 Å and 2 Mo at 3.21 Å", "W1": "8 Mo at 2.74 Å and 6 W (2 at 3.15 and 4 at 3.17 Å)", "W2": "4 Mo at 2.73 Å, 4 Ta at 2.79 Å and 6 W (1 at 3.14, 4 at 3.17 and 1 at 3.31 Å)", "W3": "8 Mo (4 at 2.74 and 4 at 2.75 Å) and 6 W (1 at 3.14, 1 at 3.15 and 4 at 3.17 Å)", "Mo1": "8 W (4 at 2.73 and 4 at 2.75 Å), 5 Mo (1 at 3.16 and 4 at 3.17 Å) and 1 Ta at 3.21 Å", "Mo2": "8 W at 2.74 Å and 6 Mo (2 at 3.16 and 4 at 3.17 Å)"}, "lowest_mixture_of_other_formulas": [{"formula": "TaW5Mo6", "space_group": "Immm", "share_of_atoms": 0.6, "formation_energy_eV_per_atom": -0.059, "structure_is_from": "Alexandria"}, {"formula": "Ta2W3Mo4", "space_group": "P-3m1", "share_of_atoms": 0.225, "formation_energy_eV_per_atom": -0.131, "structure_is_from": "Alexandria"}, {"formula": "W", "share_of_atoms": 0.175}], "energy_above_that_mixture_meV_per_atom": 22}, "structure": {"cell": {"a": 3.17, "c": 15.896}, "sites": [["Ta", "1a", 0, 0, 0], ["W", "1d", 0.5, 0.5, 0.5], ["W", "2h", 0.5, 0.5, 0.1042], ["W", "2h", 0.5, 0.5, 0.3021], ["Mo", "2g", 0, 0, 0.2021], ["Mo", "2g", 0, 0, 0.4007]], "relaxed_in": "r²SCAN", "before_relaxation": {"source": "a calculated one from the Alexandria database", "space_group": "P4/mmm", "cell": {"a": 3.183, "c": 16.017}, "sites": [["Ta", "1a", 0, 0, 0], ["W", "1d", 0.5, 0.5, 0.5], ["W", "2h", 0.5, 0.5, 0.1042], ["W", "2h", 0.5, 0.5, 0.302], ["Mo", "2g", 0, 0, 0.2021], ["Mo", "2g", 0, 0, 0.4006]]}}, "notes_on_the_results": {"notes": ["The relaxed crystal is itself among the listed phases, one from Alexandria.", "No lower state came from starting with parallel spins."]}, "run_times": {"relaxation_and_ground_state": ["The learned potential PET-MAD, first guess at the structure, which DFT may not use (10 atoms): 12 s on 4 vCPUs (Intel Xeon).", "r²SCAN single point, 5 runs (10 atoms): from 10 s (256 k-points, light settings) to 18 s (576 k-points) on 4 vCPUs (AMD EPYC), summing to 74 s.", "r²SCAN relaxation (10 atoms, 288 k-points, 5 steps): 9 s on 16 vCPUs (AMD EPYC).", "r²SCAN single point with band energies (10 atoms, 288 k-points, bands at 162 k-points): 10 s on 16 vCPUs (AMD EPYC).", "r²SCAN single point with density of states (10 atoms, 162 k-points, 1,296-point k-mesh for the density of states): 19 s on 4 vCPUs (AMD EPYC).", "r²SCAN+SOC single point with density of states (10 atoms, 162 k-points, 1,296-point k-mesh for the density of states): 30 s on 16 vCPUs (Intel Xeon).", "Together these used 20 vCPU-minutes."]}}